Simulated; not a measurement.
{"formula": "ScCoGa", "space_group": "C2/m", "property": "altermagnetism and spin splitting", "method": {"name": "r²SCAN", "program": "dft", "known_error": "Its classing of a given order agreed with a second analysis for all 137 antiferromagnets in our tests, so it is as sure as the calculated order and structure."}, "notes": ["The remaining notes are on the crystal's structure and ground state.", "r²SCAN puts the magnetic metals Cr, Fe and Co too low in energy beside many of their compounds, so one that has been made can seem unstable, most of all where that element is among its competing phases.", "r²SCAN can give a metal moments that are too large, or that the real one lacks, and can choose the wrong order."], "caution": "The crystal's structure or ground state is in some doubt; see the notes after the results.", "structure": {"cell": {"a": 9.318, "b": 4.109, "c": 6.514, "beta": 130.32}, "sites": [["Sc", "4i", 0.0597, 0, 0.3121], ["Co", "4i", 0.355, 0, 0.3054], ["Ga", "4i", 0.324, 0, 0.8929]], "relaxed_in": "r²SCAN", "starting_structure": "a guess, made by putting other elements into another crystal's structure, and relaxing or resizing it with learned potentials"}, "values": {"is_altermagnet": false, "largest_spin_moment_within_a_sphere_μB": 1.29}, "ground_state": {"method": "r²SCAN", "program": "dft", "energy_above_hull_meV_per_atom": 58, "magnetic_order": "antiferromagnetic"}, "notes_on_the_results": {"notes": ["In the calculated order, spins are parallel out to 2.21 Å, and opposed in all of the Co–Co pairs at 3.72 Å and in none at 4.11 Å. The real crystal's pattern can be another.", "It isn't an altermagnet, since a translation takes one spin's atoms to the other's, which makes the two spins' bands the same at every k-point. None of the orders that were searched is one.", "The remaining notes are on the crystal's structure and ground state.", "Another structure of this formula, one built by analogy with a form of YCoGa, in space group Pnma, lies 22 meV per atom below the crystal.", "Against the structure on which the magnetic orders were first compared, the lowest one's relaxation strains the crystal by up to 3.3% and shifts atoms by up to 0.09 Å."]}}